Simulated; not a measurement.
{"material": "amorphous Zn₅₄Ga₂₃In₂₃ oxide", "nominal_atomic_percent": {"Ga": 10.31, "In": 10.31, "O": 55.16, "Zn": 24.22}, "how_its_cells_were_made": "The learned potential PET-MAD-S 1.6 cooled 6 melts of about 97 atoms (starting temperature 3000 to 3300 K) at 67 to 74 K/ps, with its pressure corrected to DFT's, to 45% of their starting temperature, and then to 300 K in a few ps. VASP, in r²SCAN+rVV10 without spin, then relaxed each glass's atoms and volume at 0 K. Springs kept the hot anions from pairing. So fast a quench leaves more disorder than a real glass has, and the composition may really crystallise or unmix.", "cell": "Number 1 of 6. One cell's values scatter about the glass's.", "atoms_in_the_cell": {"Ga": 10, "In": 10, "O": 54, "Zn": 24}, "structure": {"method": "A learned potential's quench, last relaxed in r²SCAN+rVV10 by our DFT code.", "cubic_cell_side_angstrom": 10.599, "positions_angstrom": {"Ga": [[7.28, 4.45, 1.68], [2.22, 10.15, 8.82], [9.14, 5.64, 3.92], [0.91, 2.79, 3.32], [8.02, 10.19, 0.25], [6.25, 3.57, 7.64], [4.67, 4.3, 10.03], [9.76, 1.19, 5.37], [5.09, 1.38, 10.39], [2.71, 5.15, 3.51]], "In": [[2.15, 0.46, 4.98], [7.34, 5.93, 9.63], [1.71, 5.13, 9.11], [0.04, 4.52, 1.17], [2.64, 10.27, 1.72], [7.63, 8.63, 3.47], [4.48, 0.74, 7.1], [0.85, 8.29, 3.66], [2.35, 7.41, 0.69], [5.88, 5.89, 4.43]], "O": [[6.05, 7.42, 2.82], [3.38, 5.75, 10.35], [0.65, 4.47, 7.43], [5.36, 2.01, 3.56], [0.99, 7.64, 5.65], [0.63, 6.34, 0.09], [2.21, 1.37, 3.03], [3.17, 8.65, 9.5], [7.17, 7.38, 5.24], [10.55, 4.73, 3.26], [4.37, 7.39, 5.23], [6.35, 10.04, 4.46], [0.47, 9.43, 8.46], [3.22, 3.73, 8.36], [2.28, 6.8, 2.91], [3.36, 1.98, 5.85], [0.11, 10.2, 4.94], [7.41, 2.69, 1.18], [5.95, 5.21, 0.64], [3.95, 0.61, 9.07], [8.43, 1.73, 4.3], [2.12, 3.85, 2.35], [1.46, 1.35, 8.08], [8.75, 8.96, 7.17], [0.78, 3.42, 10.18], [9.4, 7.44, 3.16], [5.56, 5.21, 8.54], [5.92, 7.6, 9.78], [5.51, 4.39, 6.05], [0.65, 2.29, 5.12], [10.25, 2.34, 2.01], [5.88, 2.75, 9.37], [6.27, 1.83, 6.79], [9.42, 5.65, 5.73], [4.5, 4.69, 3.43], [6.5, 0.1, 9.97], [2.84, 6.48, 7.65], [8.92, 6.47, 8.4], [7.96, 3.86, 8.42], [7.52, 4.9, 3.45], [5.8, 9.68, 7.4], [3.95, 8.46, 1.5], [1.77, 0.47, 10.58], [2.84, 9.9, 6.77], [4.55, 0.57, 1.39], [2.42, 4.72, 5.29], [3.9, 2.86, 0.34], [0.87, 8.8, 1.61], [8.67, 5.36, 0.77], [8.67, 8.5, 0.0], [2.69, 9.44, 3.77], [9.14, 0.96, 10.1], [7.76, 10.34, 2.09], [9.04, 1.14, 7.05]], "Zn": [[4.49, 3.2, 4.81], [3.99, 7.99, 3.4], [5.81, 0.27, 2.74], [0.03, 9.1, 6.57], [5.16, 9.36, 9.35], [0.86, 5.7, 5.91], [7.84, 2.49, 9.86], [8.46, 1.69, 2.42], [5.72, 8.66, 5.8], [9.56, 8.27, 8.91], [7.54, 10.54, 7.33], [2.84, 7.97, 6.39], [1.78, 2.91, 6.83], [0.24, 1.54, 0.39], [3.78, 4.99, 6.83], [3.79, 2.54, 2.27], [6.67, 1.5, 4.93], [10.28, 0.74, 8.44], [8.43, 7.14, 6.62], [4.25, 6.93, 8.91], [9.9, 7.54, 1.12], [5.48, 7.23, 1.03], [9.39, 4.63, 7.54], [2.44, 2.29, 9.62]]}}, "density": {"method": "The volume that VASP's r²SCAN+rVV10 gave after the learned potential's quench.", "known_error": "It was 4% from the measured density (root mean square) in 45 oxide glasses and dense films.", "g_per_cm3": 5.97}, "thermal_conductivity": {"method": "Calculated by the harmonic theory of Allen and Feldman, in r²SCAN+rVV10 without spin, by our plane-wave PAW DFT code. That relaxed the cell's atoms again at its volume, to 0.003 eV/Å, and found its force constants by perturbation theory, at 500 eV and Γ. They were interpolated to 4×4×4 wavevectors, with the long-ranged forces of the Born charges. A mode's diffusivity sums its couplings to the others by the heat flux, and we gave that sum's delta function a Gaussian's standard deviation of 1 meV, which is four spacings of the lower half of the modes. The modes have Bose–Einstein statistics, and the structure is frozen at every temperature. Anharmonicity, the long free paths of sound waves, any electrons' heat and a film's interfaces are left out.", "known_error": "It usually reads low, and it failed its check on films. For about 55 bulk oxide glasses at room temperature, it gave a median 0.8 of the measured value, and 0.65 to 1.1 for eight in ten. About a quarter of those were measured as diffusivities, which we multiplied by our own heat capacities. For 19 oxide and nitride films the median was 0.8 too, but that range was 0.5 to 1.6, and it predicted the changes between one laboratory's films no better than assuming none. In–Zn and In–Ga–Zn oxides read 0.45 to 0.75, and no oxide of Hf or Zr could be checked. Other temperatures are nearly unchecked, and the cold values can be much lower still, as Si₃N₄'s was at 100 K.", "at_300_k_w_per_m_k": 0.806, "along_x_y_and_z_at_300_k_w_per_m_k": [0.801, 0.796, 0.82], "by_temperature_w_per_m_k": {"100 K": 0.454, "150 K": 0.597, "200 K": 0.695, "250 K": 0.761, "300 K": 0.806, "400 K": 0.859, "500 K": 0.888, "600 K": 0.904}}, "dielectric_response": {"method": "Perturbation theory in r²SCAN+rVV10 by our DFT code, on a shifted 2×2×2 mesh, with the ions' part from the harmonic modes at Γ. One soft mode can dominate that part in a cell.", "known_error": "These weren't themselves checked against measurements. In 356 oxide cells both constants were a median 2% above those of a method in VASP, whose static constant erred by about 25% against measured oxides. That one was 1.6 to 1.8 times too high for five of nine films with much La or Zr, and only 0.4 to 0.6 of the four highest measured constants, those of Nb₂O₅, SrTa₂O₆, LaLuO₃ and a bismuth borate.", "electronic_dielectric_constant": 4.19, "static_dielectric_constant": 13.8, "mean_born_charges_e": {"Ga": 2.97, "In": 3.18, "O": -2.08, "Zn": 2.12}}, "run_times": ["r²SCAN+rVV10 relaxation, perturbation theory with a field and Allen–Feldman sums in our DFT code (98 atoms): 586 s on 16 vCPUs (AMD EPYC)."]}